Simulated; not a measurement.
{"formula": "MgRh3Al2", "space_group": "P4/mmm", "property": "surface energy and work function", "of": {"face": "(1 0 1)", "termination": "RhAl, with MgRh at 0.93 Å beneath it as cut"}, "method": {"name": "r²SCAN on a slab", "program": "dft", "known_error": "In our r²SCAN tests, work functions were 0.2 eV too low on average and up to 0.7 (37 faces of 16 crystals), and five elements' mean surface energies within 21% of measurement; compounds' are untested."}, "notes": ["The surface stress is rough: in our test on one face of a metal, it went from 0.8 to 1.9 N/m with the mesh and the thickness.", "The cut breaks 27.8 Rh–Al (2.54 to 2.61 Å), 13.9 Mg–Rh (2.68 Å), 10.4 Al–Al (3.00 to 3.04 Å), 10.4 Rh–Rh (3.00 Å) and 3.5 Mg–Mg (3.00 Å) bonds per nm², for the two new faces together.", "The slab is bare and stoichiometric. A learned potential (PET-OMat) chose its cut and starting positions, from which r²SCAN relaxed it. A reconstruction may have been missed, and no other thickness was tried."], "values": {"surface_energy_J_per_m2": 2.41, "work_function_eV": 3.99, "tensile_surface_stress_averaged_over_directions_N_per_m": 1.2, "outer_atoms_move_out_from_slab_middle_A": {"Rh": -0.12, "Al": -0.21}}, "structure": {"cell": {"a": 2.998, "c": 9.117}, "sites": [["Mg", "1a", 0, 0, 0], ["Rh", "1d", 0.5, 0.5, 0.5], ["Rh", "2h", 0.5, 0.5, 0.1805], ["Al", "2g", 0, 0, 0.3334]], "relaxed_in": "r²SCAN", "starting_structure": "a calculated one from the Open Quantum Materials Database", "slab": {"atoms": 30, "thickness_A": 14.2, "surface_cell": {"a": 3.0, "b": 9.6, "gamma": 90.0}}}, "ground_state": {"method": "r²SCAN", "program": "dft", "energy_above_hull_meV_per_atom": 6, "magnetic_order": "none"}, "notes_on_the_results": {"notes": ["The remaining notes are on the crystal's structure and ground state.", "The crystal lies 6 meV per atom above another structure of this formula, one built by analogy with a form of Y₃MgAl₂, in space group P-3m1."]}, "run_times": {"this_property": ["The learned potential PET-OMat, first guess at the structure, which DFT may not use (6 atoms): 13 s on 4 vCPUs (AMD EPYC).", "The learned potential PET-OMat, screening and relaxations of candidate slabs, 3 runs (at most 112 atoms): from 23 s (1 face) to 3.1 min (14 faces) on 16 vCPUs, summing to 4.3 min.", "r²SCAN relaxation in a fixed cell, 5 runs (cell with vacuum): from 14 s (12 atoms, 169 k-points, 4 steps) to 1.7 min (60 atoms, 26 k-points, 4 steps) on 16 vCPUs (Intel Xeon), summing to 4.5 min.", "r²SCAN single point, 4 runs: from 16 s (6 atoms, 2,888 k-points) to 35 s (6 atoms, 2,622 k-points) on 4 vCPUs (Intel Xeon), summing to 1.9 min.", "r²SCAN single point, 5 runs: from 16 s (12 atoms, 1,254 k-points) to 86 s (30 atoms, 114 k-points, cell with vacuum) on 16 vCPUs (Intel Xeon), summing to 5.1 min.", "Together these used 3.9 vCPU-hours.", "These runs were for 5 cuts of its faces together."]}}